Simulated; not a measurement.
{"formula": "Tl2CoGeO6", "space_group": "R3", "property": "magnetocrystalline anisotropy and orbital moments", "method": {"name": "r²SCAN with spin–orbit coupling, by second variation with a local stand-in for r²SCAN's exchange–correlation kernel in the spins' response", "program": "dft", "known_error": "On insulators with first-row d³ or high-spin d⁵ ions in our tests, it missed the measured anisotropy by up to 0.35 meV per magnetic atom."}, "notes": ["The finest k-mesh has 1,568 points, with 131 empty bands and a smearing of 0.1 eV.", "An element's sites are numbered as they come in the structure.", "The remaining notes are on the crystal's structure and ground state.", "In our tests on oxides, the gap in r²SCAN with a U missed measured ones by 0.5 eV on average, and was about as often too wide as too narrow.", "r²SCAN+U can choose the wrong magnetic order, or give one to a crystal that really has none."], "caution": "Some of these results are doubtful; see the notes after them.", "structure": {"cell": {"a": 5.396, "c": 13.636}, "sites": [["Tl", "3a", 0, 0, 0], ["Tl", "3a", 0, 0, 0.4994], ["Co", "3a", 0, 0, 0.2334], ["Ge", "3a", 0, 0, 0.7291], ["O", "9b", 0.0113, 0.4011, 0.4689], ["O", "9b", 0.0755, 0.7107, 0.308]], "relaxed_in": "r²SCAN+U (U = 2.3 eV on Co)", "starting_structure": "a calculated one from the Alexandria database"}, "values": {"anisotropy_constant_MJ_per_m3": null}, "ground_state": {"method": "r²SCAN+U", "program": "dft", "energy_above_hull_meV_per_atom": 47, "magnetic_order": "antiferromagnetic"}, "notes_on_the_results": {"notes": ["None of the figures below is given as a value, since r²SCAN loses the gap that the crystal has in its ground state.", "Spin–orbit coupling is added to the collinear state by second variation. In r²SCAN the spin moments within atomic spheres are Co ±2.58, O1 ±0.03, O2 ±0.04 μB. This calculation leaves out the U, so its moments and gap differ from the ground state's.", "The easiest direction comes out as [0.04 0.01 1]. Spins along [0.40 1 0] cost 0.54 meV per magnetic atom more, and along [1 0.13 −0.01], the hardest, 0.55. The barrier between the first two is K = 0.76 MJ/m³. The order has less symmetry than the crystal, and this is for the domain whose spins are reversed by the shortest step along [110] and kept by that along b.", "Orbital moments within atomic spheres, in second variation, with the spins along [0.04 0.01 1] and then along [0.40 1 0], and positive where parallel to the atom's spin: Co 0.085 and 0.088 μB.", "In the calculated order, spins are opposed in 2/3 of the Co–Co pairs at 5.40 Å and in 2/3 at 5.51 Å. The real crystal's pattern can be another."]}, "run_times": {"this_property": ["r²SCAN single point with force-theorem magnetic anisotropy, 2 runs (20 atoms, spin-polarised): 2.4 min (64 k-points) and 8.1 min (196 k-points) on 16 vCPUs (Intel Xeon).", "r²SCAN single point with force-theorem magnetic anisotropy (20 atoms, 196 k-points, 1,568-point k-mesh for the non-self-consistent bands, spin-polarised): 17 min on 32 vCPUs (Intel Xeon).", "r²SCAN single point with force-theorem magnetic anisotropy, stopped by an error, 2 runs (20 atoms, 196 k-points, spin-polarised): 5.1 min and 24 min (1,568-point k-mesh for the non-self-consistent bands) on 16 vCPUs (Intel Xeon).", "pymatgen, Ewald sums of magnetic dipoles: 1 s on 4 vCPUs (AMD EPYC).", "Together these used 20 vCPU-hours."]}}